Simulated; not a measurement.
{"formula": "Sn2SF2", "space_group": "C2/m", "property": "refractive index and optical absorption", "method": {"name": "r²SCAN+rVV10 by independent particles, moved to HSE06's gap, without excitons, local fields, phonons or spin–orbit coupling", "program": "dft", "known_error": "In our tests on 54 crystals with direct gaps over 1.2 eV, it missed the refractive index measured below the gap by 3% on average, while Abbe numbers were about a quarter too high, and absorption near the edge was often only half the measured."}, "notes": ["Local fields would lower the index and the absorption most for light polarised perpendicular to its chains.", "The onsets share the error of HSE06's gap. In our tests on 150 semiconductors to which it gave 1 to 4 eV, HSE06 missed the measured gap by 0.3 eV on average, and was up to about 1 eV too narrow in ionic ones.", "Coordinates of k are in the reciprocal axes of the conventional cell.", "The remaining notes are on the crystal's structure and ground state.", "The gap in r²SCAN+rVV10 is typically 20 to 30% too narrow, by our tests."], "structure": {"cell": {"a": 9.154, "b": 7.815, "c": 5.634, "beta": 89.08}, "sites": [["Sn", "4g", 0, 0.2409, 0], ["Sn", "4i", 0.2849, 0, 0.5497], ["S", "4i", 0.1808, 0, 0.1233], ["F", "8j", 0.1286, 0.1885, 0.6412]], "relaxed_in": "r²SCAN+rVV10", "starting_structure": "a calculated one from the Open Quantum Materials Database"}, "values": {"refractive_index_at_long_wavelengths": 2.5, "electronic_permittivity": 6.27, "refractive_index_at_589_nm": 2.76, "refractive_index_at_589_nm_by_polarisation": {"at 45° from a": 2.4, "along b": 2.71, "at 44° from c": 3.13}, "birefringence_at_long_wavelengths": 0.506, "birefringence_at_589_nm": 0.732, "abbe_number": null, "onset_of_direct_absorption_at_1_per_μm_eV": 2.38, "onset_above_band_gap_eV": 0.28, "onset_of_direct_absorption_at_10_per_μm_eV": 3.03, "direct_absorption_at_589_nm_per_μm": 0, "efficiency_of_an_ideal_solar_cell_0.5_μm_thick_by_direct_absorption_percent": 12.3}, "ground_state": {"method": "r²SCAN+rVV10", "program": "dft", "energy_above_hull_meV_per_atom": 51, "magnetic_order": "none"}, "notes_on_the_results": {"notes": ["Every transition is moved up by 0.38 eV, which makes the least direct gap 2.28 eV, as in HSE06. The band gap in HSE06 is 2.10 eV, and without phonons nothing is absorbed between the two.", "The transition across r²SCAN+rVV10's least direct gap, at a point near k = (0.97, 0, −0.19), is weak: its Kane energy 2|p|²/m is 0.42 eV, as a mean over polarisations. The first transition at that point whose mean Kane energy is 1 eV or more lies 0.93 eV higher.", "Some polarisation reaches 1 per μm at 2.29 eV, and at 2.99 eV all of them do, a spread of 0.69 eV. The first polarisation lies along b and the last at 41° from c, 90° apart.", "Up to 9 eV, the mean ε₂, smoothed by 0.1 eV, has a peak of 10 at 4.6 eV.", "The mean index rises by 0.2518 from 656 to 486 nm, for an Abbe number of 7.0, which doesn't count, since the crystal absorbs at or near those wavelengths.", "Sunlight (AM1.5G) offers 12.6 mA/cm² above the band gap of 2.10 eV, of which a film 500 nm thick on a mirror, with no reflection at its front, absorbs 7.5 by direct transitions. With only the radiative loss of a perfect absorber with that gap, a film's efficiency would be 12.3%."]}, "run_times": {"this_property": ["HSE06 single point with band energies (10 atoms, 54 k-points, bands at 7 k-points): 42 s on 16 vCPUs (Intel Xeon).", "r²SCAN+rVV10 single point with independent-particle optics (10 atoms, 90 k-points, 88 bands, k·p interpolation between the k-points): 84 s on 4 vCPUs (Intel Xeon).", "r²SCAN+rVV10 single point with independent-particle optics (10 atoms, 90 k-points, 1 k-point for the optics, 17 empty bands): 42 s on 4 vCPUs (Intel Xeon).", "Together these used 20 vCPU-minutes."]}}